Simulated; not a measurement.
{"step": "Si–H → bare Si + H in a nearby bond", "site": "a dangling bond on Si, backed by three Si (a model of the Pb1 centre)", "place": "1.0 Å into the Si from interface 2, Si(001) under Si₄O₅N₂", "stack": "Si₄O₅N₂ on Si(001)", "series": ["H that leaves one passivated site, to end in a nearby bond (at H122, a dangling bond on Si, backed by three Si (a model of the Pb1 centre)) in a stack of Si₄O₅N₂ on Si(001), by the charge", "the step X–H → bare X + H in a nearby bond (X is the site's own atom), at the dangling bonds in a stack of Si₄O₅N₂ on Si(001)"], "model": "The clean cell has 236 atoms and is 11.5 × 11.5 Å in the plane. It repeats 18 Å of Si and 11 Å of amorphous Si₄O₅N₂, with no vacuum. In the plane the Si has r²SCAN's lattice constant (a = 5.444 Å). The film is one small, fully bonded network of about 2.4 g/cm³, which stands in for the glass. The channel's atoms with one, two and three bonds to O or N number 4, 4 and 1 at interface 1, and 4, 5 and 3 at interface 2. The cell is one of 48 networks that were annealed by switching bonds under a model of springs, with six H atoms on chosen sorts of site. The learned potential PET-MAD relaxed the lowest, and r²SCAN chose among eight for a low energy, a clean gap, a small field in the channel and a usual density. The cell was aged until 47 anneals and pushes with PET-MAD proposed nothing that r²SCAN put 0.01 eV lower. r²SCAN then relaxed its atoms and its period. A real interface has many local structures, and this is only one.", "method": "Plane-wave PAW DFT in our DFT code, with waves that fade out about a cutoff of 510 eV and end at 561, the one k-point (¼, ¼, ¼) and 0.01 eV of Gaussian smearing. A model of springs sketched routes for this step, with its possible partners and the sides from which they meet. A learned potential followed those, and proposed 3 routes. The meta-GGA r²SCAN took a single point at each one's top, and relaxed the ends of each, with all atoms free in a fixed lattice. It ran a climbing-image nudged elastic band of five inner images on 2 of them, and the one with about the lowest top is given, with a preference for the named bonds and for low ends. The screened hybrid HSE06 then relaxed that route's ends and band again. The values in the double range-separated hybrid HISS are single points on HSE06's structures. The values in the GGA RPBE are single points on r²SCAN's structures. The periodic images of each stage's fitted dipole are removed by this study's own model of layered dielectrics. Every functional's start, top and end were solved with a search for lower electronic states. This is one step at one site of one model, and another mechanism can be lower. The energies have no vibrations, tunnelling or temperature.", "known_errors": "Against 10 measured activation energies of H₂'s reaction with dangling bonds and of the H's loss, with zero-point terms, HSE06 was 0.35 eV off on average (16% of their size). That missed our marks, but beat predicting no change between like cases. The others' mean misses were: HISS 0.36 eV (17%), r²SCAN 0.39 eV (18%). At the Si and Ge of a channel, its barriers counted from H₂ in the gas were on average 0.33 eV too low (21%), and its energies to free an H atom 0.48 eV too high (18%). Some of the measured barriers count from H₂ dissolved in the oxide, which could move that first error by 0.1 eV (6%) either way. Those are all in Si, SiGe, SiC or SiO₂, and no other material's, passivant's or step's energy was checked. In 162 cases drawn at random, a wider search from another seed found a top over 0.1 eV lower in r²SCAN for 11, by up to 1.05 eV (65% of its barrier). In 124 cases, VASP's r²SCAN barrier on the same structures differed by 0.01 eV on average (0.9%).", "notes": ["In r²SCAN another route's end, with the products placed otherwise, lies 0.38 eV under this one's, so the barrier from there is that much higher."], "conventions": "The reaction energy is the end's less the start's. Each is this route's own local minimum, with the reactants or the products side by side, and their lowest form can lie well under it. Atoms keep their numbers in the clean stack, but for added ones and the site's own H, which follow those, and z runs across the layers. Each near atom is given in one periodic image, so a bond may cross the cell's edge. An IAO charge is an atom's charge in our DFT code's intrinsic atomic orbitals.", "bonds_in_HSE06": {"broken": ["Si2–H237", "Si4–Si10"], "formed": ["Si4–H237", "Si10–H237"]}, "barrier_eV": {"HSE06": 2.5, "HISS": 2.79, "r²SCAN": 2.42, "RPBE": 2.23}, "reverse_barrier_eV": {"HSE06": 0.36, "HISS": 0.46, "r²SCAN": 0.34, "RPBE": 0.24}, "reaction_energy_eV": {"HSE06": 2.14, "HISS": 2.33, "r²SCAN": 2.08, "RPBE": 1.98}, "agreement_of_the_functionals": {"spread_of_the_barrier": "0.56 eV, or 22% of HSE06's barrier", "all_give_the_reaction_energy_one_sign": true}, "paths": {"HSE06": {"distance_along_it_angstrom": [0.0, 0.84, 1.55, 2.38, 3.04, 3.79, 4.41], "uncorrected_energy_eV": [0.0, 0.29, 1.36, 2.5, 2.34, 2.23, 2.14], "lengths_angstrom": {"Si2–H237": [1.47, 1.48, 1.52, 2.11, 2.63, 3.07, 3.36], "Si4–Si10": [2.3, 2.31, 2.34, 2.55, 2.91, 3.08, 2.98], "Si4–H237": [3.83, 3.1, 2.48, 1.81, 1.56, 1.52, 1.54], "Si10–H237": [3.15, 2.73, 2.06, 1.58, 1.57, 1.58, 1.62]}}, "r²SCAN": {"distance_along_it_angstrom": [0.0, 0.64, 1.15, 1.72, 2.49, 3.44, 4.4], "uncorrected_energy_eV": [0.0, 0.19, 0.55, 1.5, 2.42, 2.23, 2.08], "lengths_angstrom": {"Si2–H237": [1.47, 1.47, 1.49, 1.54, 2.17, 2.84, 3.35], "Si4–Si10": [2.3, 2.31, 2.32, 2.35, 2.56, 3.05, 2.98], "Si4–H237": [3.81, 3.31, 2.86, 2.41, 1.77, 1.53, 1.54], "Si10–H237": [3.15, 2.79, 2.5, 1.97, 1.57, 1.56, 1.62]}}}, "hydrogen's_vibrations_in_r²SCAN": {"moving_atoms_with_all_others_held": ["H237"], "harmonic_modes_per_cm": {"start": [593, 731, 2264], "top": ["227i", 754, 1782], "end": [676, 904, 2112]}, "zero_point_energy_to_add_eV": {"barrier": {"H": -0.065, "D": -0.046}, "reverse_barrier": {"H": -0.072, "D": -0.051}, "reaction_energy": {"H": 0.006, "D": 0.005}}}, "rates": {"about": "Estimates as (kT/h) exp(−barrier/kT), with any zero-point term above, and with no entropy or tunnelling. They are for atoms that already lie as at that end, so the supply of a reactant isn't in them. A barrier under 0.15 eV has none, nor has a path with no top between its ends, or an end that is held or that lies over a dip. The isotope ratio is from the harmonic partition functions of the modes above. An error of 0.1 eV is a factor of 18 at 125 °C, and of 6 at 400 °C.", "forward at 125 °C": {"log10_per_second": {"HSE06": -17.9, "HISS": -21.6, "r²SCAN": -16.9, "RPBE": -14.5}, "spread_in_decades": 7.1, "rate_over_that_with_D_for_every_moving_H": 2.0}, "forward at 400 °C": {"log10_per_second": {"HSE06": -5.1, "HISS": -7.3, "r²SCAN": -4.5, "RPBE": -3.1}, "spread_in_decades": 4.2, "rate_over_that_with_D_for_every_moving_H": 1.7}, "reverse at 125 °C": {"log10_per_second": {"HSE06": 9.3, "HISS": 8.0, "r²SCAN": 9.5, "RPBE": 10.8}, "spread_in_decades": 2.8, "rate_over_that_with_D_for_every_moving_H": 2.0}, "reverse at 400 °C": {"log10_per_second": {"HSE06": 11.0, "HISS": 10.2, "r²SCAN": 11.1, "RPBE": 11.9}, "spread_in_decades": 1.7, "rate_over_that_with_D_for_every_moving_H": 1.6}}, "electrons_in_HSE06": {"gap of Si, eV": 1.13, "start": {"iao_charges": {"H237": -0.07, "Si2": 0.04, "Si4": 1.08, "Si10": -0.11}}, "top": {"iao_charges": {"H237": 0.02, "Si2": -0.3, "Si4": 1.12, "Si10": 0.09}, "localised orbitals over the valence edge of Si": [{"eV": 0.12, "spin": "both", "filling": 1.0, "largest_shares": {"Si2": 0.38, "Si11": 0.06, "Si3": 0.06}}]}, "end": {"iao_charges": {"H237": -0.17, "Si2": -0.3, "Si4": 1.28, "Si10": 0.2}, "localised orbitals over the valence edge of Si": [{"eV": 0.01, "spin": "both", "filling": 1.0, "largest_shares": {"Si2": 0.39, "Si10": 0.07, "Si3": 0.06}}]}}, "ends_in_HSE06": {"start": [{"atom": "H237", "bonds_angstrom": {"Si2": 1.471}}, {"atom": "Si2", "bonds_angstrom": {"H237": 1.471, "Si3": 2.328, "Si10": 2.329, "Si11": 2.342}, "bond_angles_degrees": [101.9, 104.5, 107.4, 110.1, 113.9, 117.5]}, {"atom": "Si4", "bonds_angstrom": {"O230": 1.659, "O219": 1.663, "Si10": 2.302, "Si13": 2.31}, "bond_angles_degrees": [103.4, 104.2, 104.8, 104.9, 118.3, 122.2]}, {"atom": "Si10", "bonds_angstrom": {"Si4": 2.302, "Si22": 2.316, "Si19": 2.323, "Si2": 2.329}, "bond_angles_degrees": [103.4, 105.0, 105.4, 110.0, 114.8, 117.7]}], "end": [{"atom": "H237", "bonds_angstrom": {"Si4": 1.539, "Si10": 1.624}, "bond_angles_degrees": [140.3]}, {"atom": "Si2", "bonds_angstrom": {"Si10": 2.293, "Si3": 2.333, "Si11": 2.376}, "bond_angles_degrees": [92.2, 95.5, 97.7]}, {"atom": "Si4", "bonds_angstrom": {"H237": 1.539, "O230": 1.621, "O219": 1.627, "Si13": 2.277}, "bond_angles_degrees": [98.1, 99.9, 101.8, 112.4, 113.6, 125.0]}, {"atom": "Si10", "bonds_angstrom": {"H237": 1.624, "Si2": 2.293, "Si22": 2.31, "Si19": 2.348}, "bond_angles_degrees": [83.0, 86.6, 114.7, 117.3, 119.3, 122.6]}]}, "near_atoms_in_HSE06_angstrom": {"start": {"H237": [-0.04, -1.73, -1.23], "Si10": [0.02, -0.12, 1.48], "Si4": [0.04, 1.8, 0.23], "Si2": [0.47, -1.96, 0.13], "O219": [-1.41, 1.8, -0.58], "O230": [1.5, 1.77, -0.57], "Si19": [-2.01, -0.09, 2.62], "Si3": [2.77, -2.01, -0.23], "Si22": [1.89, 0.02, 2.84], "O233": [-2.43, -2.27, -0.75], "O195": [1.7, 0.34, -3.11], "Si5": [3.14, 1.7, -0.28], "Si9": [-3.05, 1.87, -0.39], "O232": [3.12, -1.13, -1.53], "O214": [-1.91, -1.12, -3.05], "Si13": [0.04, 3.83, 1.33], "O208": [0.55, -1.96, -3.56], "Si172": [-2.34, -2.52, -2.35], "Si11": [0.0, -4.03, 1.13], "Si166": [0.94, -0.53, -4.23], "Si31": [-1.98, 1.9, 3.88], "O121": [3.35, -3.52, -0.3], "Si29": [-1.99, -2.05, 3.91], "Si30": [1.9, -2.03, 3.97], "N133": [-1.26, -3.78, -2.77], "Si32": [1.84, 1.9, 4.15], "Si25": [1.9, 3.73, 2.73], "Si159": [0.08, -3.48, -3.81]}, "top, those over 0.1 Å from the start": {"H237": [0.0, 0.0, 0.0], "Si10": [0.08, -0.4, 1.52], "Si2": [0.35, -2.07, -0.16]}, "end, those over 0.1 Å from the start": {"H237": [-0.01, 1.09, 1.3], "Si10": [0.09, -0.51, 1.58], "Si4": [0.05, 2.09, 0.13], "Si2": [0.34, -1.89, -0.23], "Si3": [2.67, -1.98, -0.23], "Si13": [0.05, 4.01, 1.34], "Si11": [0.04, -3.84, 1.1]}}, "other_routes_in_r²SCAN": ["Its top lies 0.11 eV over the given one's."], "run_times": ["r²SCAN relaxation in our DFT code (236 atoms): 60 s on 16 vCPUs (AMD EPYC).", "r²SCAN single point with a search for lower states in our DFT code, 5 runs (236 atoms): 93 to 218 s each on 16 vCPUs (AMD EPYC, Intel Xeon).", "sketches of the reaction's routes from a model of springs: 5 s on 2 vCPUs (AMD EPYC).", "searches for saddles and their ends with a learned potential, and not DFT (236 atoms): 28 s on one shared H100.", "r²SCAN single point in our DFT code, 3 runs (236 atoms): 26 to 34 s each on 16 vCPUs (AMD EPYC, Intel Xeon).", "r²SCAN relaxation of a reaction's end in our DFT code, 6 runs (236 atoms): 42 to 94 s each on 16 vCPUs (AMD EPYC, Intel Xeon).", "r²SCAN elastic band in our DFT code, 2 runs (236 atoms): 625 to 749 s each on 16 vCPUs (Intel Xeon).", "HSE06 relaxation in our DFT code (236 atoms): 245 s on 16 vCPUs (AMD EPYC).", "HSE06 single point with a search for lower states in our DFT code, 5 runs (236 atoms): 26 to 37 s each on one H200.", "HSE06 relaxation of a reaction's end in our DFT code (236 atoms): 233 s on 16 vCPUs (Intel Xeon).", "HSE06 relaxation of a reaction's end in our DFT code (236 atoms): 11 s on one H200.", "HSE06 elastic band in our DFT code (236 atoms): 73 s on one H200.", "HISS single point with a search for lower states in our DFT code, 5 runs (236 atoms): 42 to 53 s each on one H200.", "RPBE single point with a search for lower states in our DFT code, 5 runs (236 atoms): 73 to 112 s each on 16 vCPUs (AMD EPYC, Intel Xeon).", "r²SCAN displacements of hydrogen in our DFT code, 3 runs (236 atoms): 147 to 213 s each on 16 vCPUs (Intel Xeon)."]}